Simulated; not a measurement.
{"material": "amorphous SiO₂/largely crystalline HfO₂ with an oxide layer of Bi, at 10.9×10¹⁴ cations/cm²", "family": "thinner and thicker dipole layers between amorphous silica and largely crystalline hafnia", "design": {"dopant": "Bi", "codopant": null, "share": 50, "cations": 12}, "added_cations_1e14_per_cm2": {"Bi": 10.88}, "method": "Learned potentials made this structure. NEP89 quenched the two films, and PET-MAD relaxed them, and then, with every mass set to 25 u, melted the middle of the stack at 5000 K, held it at 3200 K for 4.5 ps, cooled it to 1400 K in 9 ps and then to 100 K, and relaxed it. r²SCAN at 500 eV (PAW, Γ point, dipole correction) then relaxed it for up to 12 steps, towards 0.12 eV/Å. Atoms tagged 0 stayed where the potentials put them, and those tagged 2 moved as one body. The undoped stacks' and crystalline oxides' values were calculated beforehand in the DFT code, with the same PAW files. A threshold shift is the vacuum step of a blank, which is the same stack with a layer of HfO₂, less this stack's. The blank's layer has as many cations as this one. What HSE06 adds to the blank is taken from a blank with eight. No cell was tested for whether bonds still join the silica to the hafnia.", "check_against_measurements": "At this dose the method failed its check. With La, Al and Y, mean shifts from the blank were 0.37 V off, where predicting no shift gives 0.29, though the three came out in the measured order. From the stack with no layer, which wasn't the check's zero, they were 0.20 V off. The measured values were interpolated or scaled from other doses, and the other elements and quantities are unchecked at this one. No measured shift was compared for Bi.", "limits": "There is no silicon channel, gate metal or fixed charge, and the layer was put at the interface by hand. The potentials have no explicit long-range electrostatics. PET-MAD's energies favour large dipoles more than r²SCAN's do, so it probably exaggerates differences between layers. The slab's free faces can set its gap. The melt's height is fixed by an assumed volume for each oxide, which the added thickness mostly repeats.", "note": "This is one small glass. Its step scatters from glass to glass by 0.6 to 1.2 V, depending on the layer, so only the mean of many is a prediction. A state's shares are as the DFT code divides it among the atoms, and another division would give other shares.", "zero_of_the_shifts": "The blank only adds HfO₂ to HfO₂, which should shift nothing, yet its vacuum step lies 0.41 ± 0.05 V from that of the stack with no layer, for an unknown cause. So the zero of these shifts is unsure by about that much, and those from the blank were mostly more negative than the measured ones.", "threshold_shift_of_all_cells_V": {"mean": -0.987, "standard_error": 0.062, "cells": 127, "mean_from_the_stack_with_no_layer": -0.577}, "r2SCAN": {"vacuum_step_hafnia_less_silica_eV": 0.248, "slab_gap_eV": 3.071, "highest_filled_state_shares": {"Si": 0.0, "O": 0.8, "Hf": 0.02, "Bi": 0.18}, "lowest_empty_state_shares": {"Si": 0.01, "O": 0.47, "Hf": 0.02, "Bi": 0.5}, "threshold_shift_V": -2.001, "largest_force_left_eV_per_angstrom": 0.227, "dopants": {"Bi": {"effective_coordination_number": 4.27, "oxygen_bond_angstrom": 2.241, "share_of_its_oxygens_on_Si": 0.21, "share_of_its_oxygens_on_Hf": 0.48}}, "Si_O_Si_bridges": 45, "oxygens_on_one_Si": 6, "O_O_bonds": 0}, "structure_from_the_learned_potentials": {"cell_angstrom": [10.5, 10.5, 31.0], "elements": "Si O O O O O O O O O Si O Si O O Si Si Si O O O O Si O O O O O Si O O Si O O O Si Si O O O O O O O O Si O Si O O Si Si Si O Si Si Si Si O O Si O O Si O O O Si O O Si O O O Hf Hf Hf O O Hf Hf O O O O Hf O O O Hf O O Hf O O O Hf O O Hf Hf Hf O Hf O O O O Hf O Hf O O O Hf Hf O O O O Hf O Hf O Hf O O O O Hf O O O O O O O Hf O O O O Hf Hf O Bi O Bi Bi O Bi O O O Bi Bi Bi Bi O O Bi O O O O O Bi O O O O Bi O Bi", "tags": "101111111000101100001001001001001111110001001000101111111000110011000111211211111111222211121212121221211221222221112122212122121222112111211222111111111111111111111111111111", "positions_angstrom": [[7.71, 4.087, 12.533], [1.604, 3.578, 8.502], [8.975, 1.576, 9.615], [0.424, 2.836, 10.743], [9.13, 3.951, 13.306], [8.027, 9.714, 9.748], [6.746, 0.39, 11.864], [5.075, 4.903, 10.603], [5.447, 9.247, 10.377], [5.848, 6.997, 8.865], [1.526, 3.075, 6.969], [8.261, 9.441, 5.238], [10.214, 1.373, 10.647], [1.726, 1.472, 6.904], [9.738, 7.022, 11.863], [0.337, 7.543, 12.925], [8.939, 3.014, 5.884], [4.393, 4.19, 6.911], [9.164, 0.213, 7.361], [5.529, 4.785, 5.853], [0.014, 4.166, 15.902], [5.599, 0.946, 6.067], [9.341, 0.075, 5.744], [0.08, 9.088, 13.271], [7.541, 5.536, 7.423], [2.897, 3.779, 6.306], [1.956, 9.691, 17.645], [0.413, 10.182, 5.482], [8.28, 0.438, 8.682], [1.786, 7.283, 12.168], [4.138, 5.215, 8.144], [7.196, 8.347, 5.87], [1.212, 5.418, 10.35], [7.399, 8.189, 11.742], [0.556, 0.198, 9.914], [10.061, 0.118, 13.598], [1.541, 9.561, 9.348], [7.274, 2.888, 11.47], [1.435, 9.415, 7.722], [3.192, 10.084, 5.834], [8.231, 4.339, 5.181], [0.733, 0.782, 14.507], [5.116, 2.912, 7.607], [6.744, 0.899, 8.397], [8.362, 6.806, 9.637], [7.1, 5.345, 5.863], [7.702, 2.66, 6.908], [7.386, 6.855, 8.366], [2.956, 10.014, 10.023], [7.171, 6.848, 5.183], [1.514, 3.838, 10.082], [4.672, 6.0, 9.445], [6.034, 1.803, 11.372], [6.709, 4.114, 13.839], [4.493, 10.328, 9.649], [8.265, 6.882, 11.255], [6.935, 9.514, 10.949], [1.708, 10.411, 6.465], [7.702, 8.119, 7.4], [9.097, 1.572, 5.093], [4.175, 4.016, 11.666], [3.746, 4.818, 12.982], [4.488, 10.1, 8.063], [6.295, 1.896, 7.205], [1.139, 8.067, 9.811], [8.715, 0.132, 14.478], [5.653, 8.899, 5.888], [4.717, 10.113, 6.454], [10.487, 3.394, 6.395], [5.028, 1.293, 10.166], [1.907, 6.877, 10.586], [3.451, 6.859, 10.086], [4.708, 5.956, 25.907], [1.165, 6.015, 22.073], [5.131, 5.896, 20.746], [6.147, 9.459, 24.38], [10.433, 2.411, 20.403], [7.75, 2.678, 16.115], [3.687, 9.398, 21.786], [7.821, 0.705, 21.796], [2.506, 7.664, 21.755], [4.717, 2.551, 15.345], [6.411, 2.424, 22.199], [6.285, 7.674, 20.313], [2.266, 5.958, 25.856], [0.896, 2.458, 24.375], [9.959, 9.457, 25.907], [5.032, 0.708, 24.089], [3.665, 2.447, 22.01], [5.121, 2.563, 20.559], [6.427, 9.472, 22.211], [10.281, 7.708, 24.092], [5.208, 9.497, 20.473], [5.033, 7.707, 24.094], [1.171, 0.647, 20.323], [10.282, 4.208, 24.091], [10.349, 9.521, 20.7], [2.266, 2.458, 25.848], [8.956, 9.493, 22.173], [8.812, 4.206, 25.484], [6.15, 2.457, 24.385], [7.873, 4.169, 21.744], [9.959, 5.957, 25.907], [7.8, 7.74, 21.748], [9.12, 7.982, 20.149], [5.032, 4.206, 24.093], [2.308, 0.705, 23.893], [3.722, 7.276, 19.997], [0.898, 5.958, 24.381], [2.266, 9.461, 25.854], [3.56, 4.205, 25.481], [7.517, 2.46, 25.863], [7.56, 4.203, 23.9], [3.704, 5.962, 22.162], [2.508, 4.181, 21.76], [2.606, 7.91, 18.364], [7.56, 0.713, 23.9], [9.151, 0.618, 20.136], [7.559, 7.707, 23.899], [4.707, 9.457, 25.904], [3.56, 0.706, 25.479], [9.118, 4.026, 20.056], [6.146, 5.956, 24.383], [6.431, 5.985, 22.294], [3.561, 7.706, 25.482], [7.517, 9.461, 25.854], [3.918, 0.824, 20.079], [2.31, 4.209, 23.895], [1.181, 9.414, 22.288], [8.812, 7.707, 25.483], [9.96, 2.456, 25.904], [10.281, 0.707, 24.089], [4.642, 9.226, 18.523], [3.938, 4.256, 20.249], [4.708, 2.455, 25.907], [8.959, 2.408, 21.958], [6.422, 4.27, 20.35], [2.547, 0.719, 21.752], [7.517, 5.958, 25.856], [6.47, 0.659, 20.222], [0.135, 2.288, 18.3], [2.31, 7.707, 23.898], [0.897, 9.458, 24.379], [8.813, 0.707, 25.484], [1.491, 6.365, 17.906], [2.933, 1.597, 14.491], [3.928, 10.338, 15.157], [0.917, 4.562, 14.003], [7.454, 1.864, 18.224], [9.88, 0.882, 12.15], [8.25, 4.646, 15.486], [7.595, 5.517, 11.77], [2.898, 3.484, 10.824], [3.948, 7.443, 16.714], [10.34, 5.934, 20.194], [0.466, 0.65, 16.943], [3.838, 8.272, 14.737], [4.72, 4.644, 14.993], [8.884, 5.965, 21.837], [6.612, 0.342, 16.941], [1.591, 4.181, 17.411], [2.17, 1.821, 16.47], [4.915, 2.641, 12.225], [6.526, 5.652, 16.614], [1.256, 4.018, 20.199], [2.56, 4.57, 15.461], [6.154, 7.684, 17.017], [5.876, 8.207, 14.964], [0.361, 6.599, 14.238], [5.439, 2.43, 18.476], [1.35, 8.145, 20.073], [4.115, 0.68, 17.727], [1.159, 2.438, 22.215], [6.814, 1.075, 14.947]]}, "structure_after_r2SCAN": {"cell_angstrom": [10.5, 10.5, 31.0], "elements": "Si O O O O O O O O O Si O Si O O Si Si Si O O O O Si O O O O O Si O O Si O O O Si Si O O O O O O O O Si O Si O O Si Si Si O Si Si Si Si O O Si O O Si O O O Si O O Si O O O Hf Hf Hf O O Hf Hf O O O O Hf O O O Hf O O Hf O O O Hf O O Hf Hf Hf O Hf O O O O Hf O Hf O O O Hf Hf O O O O Hf O Hf O Hf O O O O Hf O O O O O O O Hf O O O O Hf Hf O Bi O Bi Bi O Bi O O O Bi Bi Bi Bi O O Bi O O O O O Bi O O O O Bi O Bi", "tags": "101111111000101100001001001001001111110001001000101111111000110011000111211211111111222211121212121221211221222221112122212122121222112111211222111111111111111111111111111111", "positions_angstrom": [[7.634, 4.077, 12.478], [1.604, 3.578, 8.502], [8.962, 1.599, 9.59], [0.417, 2.84, 10.732], [9.048, 3.797, 13.205], [8.031, 9.713, 9.733], [6.706, 0.424, 11.801], [5.081, 4.935, 10.59], [5.431, 9.252, 10.369], [5.848, 6.997, 8.865], [1.526, 3.075, 6.969], [8.261, 9.441, 5.238], [10.206, 1.381, 10.611], [1.726, 1.472, 6.904], [9.733, 7.065, 11.885], [0.4, 7.496, 12.929], [8.939, 3.014, 5.884], [4.393, 4.19, 6.911], [9.164, 0.213, 7.361], [5.529, 4.785, 5.853], [-0.015, 4.008, 15.786], [5.599, 0.946, 6.067], [9.341, 0.075, 5.744], [0.336, 9.082, 13.181], [7.541, 5.536, 7.423], [2.897, 3.779, 6.306], [2.134, 9.094, 17.373], [0.413, 10.182, 5.482], [8.28, 0.438, 8.682], [1.806, 7.17, 12.127], [4.138, 5.215, 8.144], [7.196, 8.347, 5.87], [1.109, 5.45, 10.235], [7.38, 8.203, 11.71], [0.559, 0.245, 9.835], [10.033, -0.016, 13.49], [1.522, 9.566, 9.345], [7.179, 2.931, 11.362], [1.435, 9.415, 7.722], [3.192, 10.084, 5.834], [8.231, 4.339, 5.181], [0.47, 0.82, 14.513], [5.116, 2.912, 7.607], [6.744, 0.899, 8.397], [8.369, 6.821, 9.633], [7.1, 5.345, 5.863], [7.702, 2.66, 6.908], [7.386, 6.855, 8.366], [2.938, 9.995, 10.026], [7.171, 6.848, 5.183], [1.478, 3.875, 10.074], [4.664, 6.012, 9.437], [5.963, 1.838, 11.33], [6.613, 4.122, 13.752], [4.467, 10.324, 9.645], [8.275, 6.901, 11.26], [6.927, 9.531, 10.921], [1.708, 10.411, 6.465], [7.702, 8.119, 7.4], [9.097, 1.572, 5.093], [4.171, 4.105, 11.694], [3.878, 4.942, 13.017], [4.488, 10.1, 8.063], [6.295, 1.896, 7.205], [1.1, 8.088, 9.821], [8.652, -0.367, 14.19], [5.653, 8.899, 5.888], [4.717, 10.113, 6.454], [10.487, 3.394, 6.395], [4.964, 1.301, 10.131], [1.868, 6.862, 10.538], [3.411, 6.856, 10.027], [4.762, 5.266, 25.54], [1.214, 5.333, 21.685], [5.187, 5.213, 20.379], [6.201, 8.769, 24.013], [10.46, 1.726, 20.082], [7.553, 2.108, 15.858], [3.738, 8.706, 21.472], [7.878, 0.019, 21.438], [2.559, 6.984, 21.378], [4.74, 2.062, 15.043], [6.466, 1.746, 21.834], [6.364, 6.999, 19.955], [2.321, 5.268, 25.489], [0.951, 1.768, 24.008], [10.013, 8.767, 25.54], [5.086, 0.018, 23.722], [3.7, 1.759, 21.64], [5.158, 1.874, 20.206], [6.484, 8.779, 21.853], [10.335, 7.018, 23.725], [5.259, 8.822, 20.172], [5.087, 7.016, 23.727], [1.223, -0.017, 19.93], [10.337, 3.518, 23.724], [10.409, 8.836, 20.314], [2.321, 1.768, 25.481], [9.015, 8.806, 21.797], [8.867, 3.516, 25.117], [6.204, 1.767, 24.018], [7.904, 3.487, 21.394], [10.013, 5.267, 25.54], [7.86, 7.057, 21.389], [9.182, 7.29, 19.782], [5.086, 3.516, 23.726], [2.362, 0.015, 23.526], [3.811, 6.63, 19.663], [0.952, 5.268, 24.014], [2.321, 8.771, 25.487], [3.614, 3.515, 25.114], [7.572, 1.77, 25.496], [7.614, 3.513, 23.533], [3.76, 5.284, 21.796], [2.561, 3.504, 21.391], [2.799, 7.278, 17.982], [7.614, 0.023, 23.533], [9.203, -0.062, 19.773], [7.613, 7.017, 23.532], [4.762, 8.766, 25.537], [3.615, 0.016, 25.112], [9.161, 3.349, 19.725], [6.201, 5.266, 24.016], [6.499, 5.289, 21.918], [3.616, 7.016, 25.115], [7.571, 8.771, 25.487], [3.965, 0.084, 19.752], [2.364, 3.519, 23.528], [1.223, 8.724, 21.899], [8.866, 7.017, 25.116], [10.015, 1.766, 25.537], [10.335, 0.017, 23.722], [4.779, 8.481, 18.17], [3.984, 3.58, 19.895], [4.762, 1.765, 25.54], [9.01, 1.723, 21.617], [6.476, 3.578, 19.981], [2.586, 0.029, 21.389], [7.572, 5.268, 25.489], [6.507, -0.025, 19.892], [0.085, 1.687, 17.922], [2.364, 7.017, 23.531], [0.951, 8.768, 24.012], [8.867, 0.017, 25.116], [1.926, 5.656, 17.416], [2.903, 1.301, 14.273], [3.905, 9.894, 14.944], [0.7, 4.429, 13.861], [7.463, 1.31, 17.917], [9.862, 0.808, 12.072], [8.081, 4.135, 15.512], [7.612, 5.531, 11.754], [2.842, 3.637, 10.884], [4.146, 7.032, 16.162], [10.367, 5.259, 19.836], [0.495, 0.01, 16.696], [4.199, 7.947, 14.255], [4.629, 4.198, 15.025], [8.958, 5.285, 21.474], [6.822, -0.376, 16.769], [1.596, 3.488, 17.153], [2.263, 1.148, 16.33], [4.838, 2.667, 12.171], [6.443, 5.269, 16.473], [1.304, 3.32, 19.82], [2.454, 3.5, 14.996], [6.325, 7.428, 16.81], [6.193, 8.291, 14.787], [0.39, 6.554, 14.23], [5.426, 1.787, 18.143], [1.435, 7.474, 19.652], [4.043, -0.007, 17.373], [1.199, 1.751, 21.846], [6.676, 0.238, 14.752]]}, "run_times": ["melt and quench of 2 cells with the learned potential PET-MAD, 64 runs (174 atoms): 2,103 to 5,799 s each on 4 vCPUs (AMD EPYC, Intel Xeon).", "r²SCAN relaxation, 127 runs (174 atoms): 125 to 728 s each on 16 vCPUs (AMD EPYC, Intel Xeon).", "HSE06 single point, 4 runs (174 atoms): 515 to 901 s each on 16 vCPUs (AMD EPYC)."]}